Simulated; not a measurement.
{"formula": "As2Se3", "space_group": "C2/m", "property": "a dopant's or impurity's charge states, levels and formation energy", "of": {"defect": "Li on As's site", "site": ["As", "4i", 0.2954, 0, 0.8623]}, "series": ["Guests on As's site in As2Se3 (C2/m)", "Li on As's site in different crystals"], "results": {"r²SCAN+rVV10": {"method": {"name": "r²SCAN+rVV10 supercell at one k-point, searched from several starting structures in PBEsol, corrected for its size, and set against HSE06's band edges, with the energies of the states that are stable or nearly so from a larger supercell of 100 atoms at four k-points", "program": "VASP 6.6.1 for the supercells and the alignment of the band edges, and our DFT code for the host's permittivities, gap in HSE06 and competing phases, with our own scripts for the search, the relaxations and the size correction", "known_error": "As it's run here, against 16 measured levels of s and p elements on a site (12 in Si or Ge), this method was 0.09 eV off on average, or 7% of the gap (34% at worst), where guessing mid-gap is 31% off. That passed our mark. It gave no value for 2 more. For impurities of all sorts it missed our pass mark in Ge, since it lacked over a fifth of the levels and it often mistook the change from one guest to another: 29 levels were 24% of the gap off on average, and mostly too high. The tests of the method as it's run here weren't blind: the calculation, and our rules for which values count, were refined after results on those cases had been seen, though nothing was fitted to them. Formation energies were checked only for 8 interstitial 3d metals in Si, and were 0.43 eV (16%) from measured ones on average, and mostly too low.", "formation_energies": "They are VASP's, all shifted by under 0.01 eV, which is our DFT code's difference from it on single points at a charge of −2, each with its own elements. That is because VASP's PAW files here are lighter."}, "values": {"host_band_gap_in_HSE06_eV": 1.06, "stable_charges": [0, -2], "further_charges_may_be_stable": true, "transition_levels": [{"charges": "0/-2", "above_valence_band_eV": 0.02, "below_conduction_band_eV": 1.04}], "formation_energy_with_fermi_level_at_valence_band_top_eV": {"0": 1.2, "-2": 1.23}, "formation_energy_with_fermi_level_in_mid_gap_eV": 0.17, "growth_for_these_energies": {"favours_the_defect": "most", "chemical_potentials_from_elements_at_0_K_eV": {"Li": -2.25, "As": -0.31}, "in_equilibrium_with": ["elemental Se", "solid LiAsSe₂ from the Materials Project"]}}, "bader_charges": {"method": "Bader's partition of r²SCAN+rVV10's density in our DFT code, on VASP's structures and spins, in units of e. They are usually much smaller than formal charges.", "by_the_cell's_charge": {"0": {"guest": 0.88, "atom_that_it_replaces": 0.66, "nearest_neighbours": [{"element": "Se", "count": 6, "mean_charge": -0.44, "in_the_perfect_crystal": -0.4}]}, "−2": {"guest": 0.88, "atom_that_it_replaces": 0.66, "nearest_neighbours": [{"element": "Se", "count": 6, "mean_charge": -0.55, "in_the_perfect_crystal": -0.4}]}}}, "second_code": {"method": "Our DFT code repeated the stable states in r²SCAN+rVV10 as single points on VASP's structures and spins, with its own PAW files and its own energies of the elements. It then searched each for a lower electronic state, with the spin free and the atoms held. The structures, the band edges, any change in a larger supercell and any hydrogen-like estimate are taken from the first calculation, so those aren't checked.", "levels_above_valence_band": {"(0/−2)": {"VASP_eV": 0.02, "dft_eV": 0.02, "difference_as_percent_of_the_gap": 0.6}}, "formation_energy_from_the_elements_in_mid_gap": {"VASP_eV": -1.77, "dft_eV": -1.78, "difference_as_percent": -0.2}, "search_by_charge": {"0": "It found no state more than 0.05 eV lower.", "−2": "It found no state more than 0.05 eV lower."}}}, "HSE06": {"method": {"name": "HSE06 supercell at one k-point, with the atoms relaxed from where r²SCAN+rVV10 left them after a search in PBEsol, and also from where the other hybrid did, and corrected for its size, with r²SCAN+rVV10's changes of energy in a larger supercell of 100 atoms at four k-points", "program": "Our DFT code, after the semilocal runs in VASP 6.6.1, with our own scripts for the search, the relaxations and the size correction", "known_error": "As it's run here, against 18 measured levels of s and p elements on a site (13 in Si or Ge), this method was 0.08 eV off on average, or 9% of the gap (36% at worst), and mostly too high, where guessing mid-gap is 32% off. That passed our mark. For impurities of all sorts it missed our pass mark in Ge, since it lacked over a fifth of the levels and it often mistook the change from one guest to another: 30 levels were 24% of the gap off on average, and mostly too high. The tests of the method as it's run here weren't blind: the calculation, and our rules for which values count, were refined after results on those cases had been seen, though nothing was fitted to them."}, "values": {"host_band_gap_eV": 1.02, "stable_charges": [0, -2], "further_charges_may_be_stable": true, "transition_levels": [{"charges": "0/-2", "above_valence_band_eV": 0.22, "below_conduction_band_eV": 0.8}]}}, "DD-RSH-CAM": {"method": {"name": "DD-RSH-CAM supercell at one k-point, with the atoms relaxed from where r²SCAN+rVV10 left them after a search in PBEsol, and also from where the other hybrid did, and corrected for its size, with r²SCAN+rVV10's changes of energy in a larger supercell of 100 atoms at four k-points", "program": "Our DFT code, after the semilocal runs in VASP 6.6.1, with our own scripts for the search, the relaxations and the size correction", "known_error": "As it's run here, against 16 measured levels of s and p elements on a site (13 in Si or Ge), this method was 0.10 eV off on average, or 10% of the gap (42% at worst), and mostly too high, where guessing mid-gap is 31% off. That passed our mark. It gave no value for 2 more. For impurities of all sorts it missed our pass mark in Ge, since it lacked over a fifth of the levels and it often mistook the change from one guest to another: 30 levels were 23% of the gap off on average, and mostly too high. The tests of the method as it's run here weren't blind: the calculation, and our rules for which values count, were refined after results on those cases had been seen, though nothing was fitted to them."}, "values": {"host_band_gap_eV": 0.94, "stable_charges": [0, -2], "further_charges_may_be_stable": true, "transition_levels": [{"charges": "0/-2", "above_valence_band_eV": 0.11, "below_conduction_band_eV": 0.83}]}}}, "agreement": "The functionals r²SCAN+rVV10, HSE06 and DD-RSH-CAM agree that this defect can turn negative (an acceptor level), and that it is stable at a charge of 0 and −2. A level counts here however deep it is, and needn't dope the crystal. Further charges may be stable in each. The one level that can be compared is (0/−2): r²SCAN+rVV10, HSE06 and DD-RSH-CAM put it 2%, 22% and 12% of the way up their gaps, and differ by 20% of the gap. These results aren't independent: the hybrids start from r²SCAN+rVV10's structures and spins, or from each other's, and try no other charge, and r²SCAN+rVV10 takes HSE06's band edges.", "formation_energy_from_the_elements_in_mid_gap": {"about": "The guest comes from its element at 0 K, and any atom that it replaces returns to its own, so no compound limits their chemical potentials. The Fermi level is in the middle of HSE06's gap, and each method has its own lowest charge there. The elements have r²SCAN's structures and magnetic orders in each method, but for weak moments and moves worth under 0.05 eV, and any change that r²SCAN found in a larger supercell is added in each. Unless it's noted otherwise, the r²SCAN and rev-vdW-DF2 values are VASP's, shifted by our DFT code's difference from it on single points in r²SCAN. The HSE06 value comes from the same code and supercells as its levels, with no dispersion forces. The rev-vdW-DF2 value comes from single points in VASP on r²SCAN's structures and spins, at each charge within 0.5 eV of the lowest in r²SCAN. HSE06's and rev-vdW-DF2's formation energies haven't been checked against measurements.", "r²SCAN+rVV10": {"program": "VASP, shifted towards our DFT code", "charge": -2, "energy_eV": -1.78}, "HSE06": {"program": "our DFT code", "charge": -2, "energy_eV": -1.71, "by_charge_with_fermi_level_at_valence_band_top_eV": {"0": -1.12, "−2": -0.69}}, "rev-vdW-DF2": {"program": "VASP, shifted towards our DFT code", "charge": -2, "energy_eV": -1.27}, "agreement": {"on_the_sign": "they agree", "spread_eV": 0.51, "spread_as_percent_of_the_mean_size": 32}}, "explaining_quantities": {"about": "These are for the first supercell, and the charges that came out stable, except those whose energy is only an estimate. Each functional relaxes from the last one's structure, and stops once it's predicted to gain under 8 meV more (16 in r²SCAN, after its first step), so distances may be a few hundredths of an Å off its own minimum, or still the last one's. One k-point can split bonds that should be equal, by as much as 6% for a soft centre in a narrow gap, and so a splitting of that size doesn't show a real distortion. A guest's move off its site may be false too. Orbitals are Kohn–Sham ones at the supercell's one k-point, which misses the band edges, and count from that functional's own valence-band top with no correction for the cell's charge, so they aren't transition levels. The nearest atoms needn't all be bonded.", "host_band_edges_on_r²SCAN+rVV10's_structure_with_the_mean_potentials_aligned": {"r²SCAN+rVV10": {"valence_band_top_eV": 0.0, "conduction_band_bottom_eV": 0.74}, "HSE06": {"valence_band_top_eV": -0.15, "conduction_band_bottom_eV": 0.91}}, "host_static_permittivity_in_r²SCAN_principal_values": [13.2, 77.5, 100.7], "r²SCAN+rVV10": {"moments_and_shares": "within VASP's atomic spheres", "nearest_atoms_of_the_replaced_atom_Å": {"Se": [2.53, 2.61, 2.61, 2.76, 2.76, 2.83]}, "by_charge": {"0": {"nearest_atoms_Å": {"Se": [2.56, 2.57, 2.61, 2.69, 2.78, 2.88]}, "guest_off_its_site_Å": 0.38, "largest_move_of_a_host_atom_Å": 1.03, "the_cell's_moment_μB": 0, "highest_filled_orbital": {"eV": -0.1, "percent_on_the_guest": 0}, "lowest_empty_orbital": {"eV": 0.87, "percent_on_the_guest": 0}}, "-2": {"nearest_atoms_Å": {"Se": [2.6, 2.65, 2.65, 2.7, 2.77, 2.79]}, "guest_off_its_site_Å": 0.05, "largest_move_of_a_host_atom_Å": 0.21, "the_cell's_moment_μB": 0, "highest_filled_orbital": {"eV": -0.15, "percent_on_the_guest": 0}, "lowest_empty_orbital": {"eV": 1.03, "percent_on_the_guest": 0}}}}, "HSE06": {"moments_and_shares": "Hirshfeld's and Voronoi's, in our DFT code", "nearest_atoms_of_the_replaced_atom_Å": {"Se": [2.51, 2.6, 2.6, 2.76, 2.76, 2.83]}, "by_charge": {"0": {"nearest_atoms_Å": {"Se": [2.6, 2.61, 2.63, 2.68, 2.73, 2.89]}, "guest_off_its_site_Å": 0.37, "largest_move_of_a_host_atom_Å": 1.01, "the_cell's_moment_μB": 0, "highest_filled_orbital": {"eV": -0.13, "percent_on_the_guest": 0}, "lowest_empty_orbital": {"eV": 1.41, "percent_on_the_guest": 0}}, "-2": {"nearest_atoms_Å": {"Se": [2.61, 2.65, 2.65, 2.68, 2.78, 2.79]}, "guest_off_its_site_Å": 0.08, "largest_move_of_a_host_atom_Å": 0.19, "the_cell's_moment_μB": 0, "highest_filled_orbital": {"eV": -0.17, "percent_on_the_guest": 0}, "lowest_empty_orbital": {"eV": 1.38, "percent_on_the_guest": 0}}}}, "DD-RSH-CAM": {"moments_and_shares": "Hirshfeld's and Voronoi's, in our DFT code", "nearest_atoms_of_the_replaced_atom_Å": {"Se": [2.52, 2.6, 2.6, 2.76, 2.76, 2.82]}, "by_charge": {"0": {"nearest_atoms_Å": {"Se": [2.57, 2.57, 2.61, 2.67, 2.77, 2.89]}, "guest_off_its_site_Å": 0.37, "largest_move_of_a_host_atom_Å": 1.05, "the_cell's_moment_μB": 0, "highest_filled_orbital": {"eV": -0.13, "percent_on_the_guest": 0}, "lowest_empty_orbital": {"eV": 1.24, "percent_on_the_guest": 0}}, "-2": {"nearest_atoms_Å": {"Se": [2.61, 2.64, 2.64, 2.68, 2.78, 2.8]}, "guest_off_its_site_Å": 0.07, "largest_move_of_a_host_atom_Å": 0.19, "the_cell's_moment_μB": 0, "highest_filled_orbital": {"eV": -0.17, "percent_on_the_guest": 0}, "lowest_empty_orbital": {"eV": 1.29, "percent_on_the_guest": 0}}}}}, "structure": {"host": {"relaxed_in": "r²SCAN+rVV10", "relaxed_by": "our DFT code", "cell": {"a": 13.681, "b": 3.733, "c": 9.505, "beta": 94.74}, "sites": [["As", "4i", 0.1153, 0, 0.4327], ["As", "4i", 0.2954, 0, 0.8623], ["Se", "4i", 0.131, 0, 0.966], ["Se", "4i", 0.2728, 0, 0.3345], ["Se", "4i", 0.4666, 0, 0.7111]], "starting_structure": "a measured one from the Crystallography Open Database"}, "defect_in_r²SCAN+rVV10": {"supercell_vectors_Å": [[-0.808, 0.0, 9.471], [6.841, -9.333, 0.016], [6.841, 9.333, 0.016]], "the_16_nearest_atoms_from_the_guest_by_charge_Å": {"0": [["Se", -2.21, -0.05, 1.3], ["Se", 2.39, -0.76, -0.56], ["Se", -0.51, 1.75, -1.87], ["Se", 1.19, 1.69, 1.72], ["Se", 1.45, -1.97, 1.32], ["Se", -0.49, -2.11, -1.91], ["As", -1.07, 1.67, 2.71], ["As", -1.35, -1.89, 2.64], ["As", 0.43, 3.57, 0.25], ["As", 1.82, -2.12, -2.5], ["As", 0.3, -3.91, 0.06], ["As", 1.57, 2.09, -3.0], ["As", -1.58, -0.02, -3.82], ["Se", -1.92, 3.59, 1.09], ["Se", -2.03, -3.8, 1.09], ["Se", -3.96, -1.95, -1.19]], "-2": [["Se", -2.34, 0.0, 1.13], ["Se", 0.89, 1.87, 1.65], ["Se", 0.88, -1.88, 1.64], ["Se", 2.32, -0.01, -1.37], ["Se", -0.78, 1.89, -1.88], ["Se", -0.8, -1.88, -1.89], ["As", -1.42, 1.77, 2.58], ["As", -1.42, -1.77, 2.59], ["As", 1.43, 1.85, -2.75], ["As", 1.42, -1.85, -2.77], ["As", 0.04, 3.68, 0.15], ["As", 0.03, -3.7, 0.16], ["As", -2.04, 0.01, -3.96], ["Se", -2.32, 3.68, 1.04], ["Se", -2.33, -3.69, 1.04], ["Se", -0.63, 0.0, 4.54]]}}}, "notes": {"on all the methods": ["Charges from 0 to −2 were calculated, in a supercell of 50 atoms whose images lie 9.5 Å apart. There, at one mean-value k-point, away from Γ, VASP relaxed 50 defect structures with PBEsol, and then, with r²SCAN+rVV10, the best at each charge that the defect held. A relaxation stops, often at its first step in the second functional, once it is predicted to gain under 4 meV more in the first or 8 meV in the second (16 after its first step), and that gain is counted. One that runs out of steps may have up to 50 meV left. The size correction (after Kumagai and Oba) uses a static permittivity of 13 to 101 by axis. Of the structures in PBEsol, 16 began from random distortions on the reported site, at charges of 0 and −2, and ten of these came to no usable end. Where PBEsol left other forms near the best there, the lowest few were relaxed in r²SCAN+rVV10 too. Last, one in PBEsol began from the best structure of a nearby charge. That stage found no clearly lower state that is counted. Since the first supercell's size can decide between close structures, one more of them, at a charge of 0, was relaxed in r²SCAN+rVV10 in a larger one too. No clearly lower state came of that. Each of two sites of As had its own search through the charges. The numbers here are for the site As2, on which the defect costs least in r²SCAN+rVV10, to within 0.05 eV, at a charge of 0.", "No run was made at a positive charge, since the search stops where PBEsol shows no level of the defect's own for more holes, so such a state isn't ruled out.", "The levels on the other site are only for information, and are from r²SCAN+rVV10's energies in the first supercell, counted from HSE06's valence-band top. On As1 it costs 0.19 eV more in mid-gap, and has (0/−2) at 0.09 eV.", "This Li has no valence electron left to give once the defect's charge is −2, so at 0 the further holes are on the host's atoms.", "Only the nearest neighbours are listed, so longer bonds may be left out.", "An element's sites are numbered in the order in which the structure lists them.", "Every value leaves out spin–orbit coupling, which in r²SCAN+rVV10 hardly changes the host's gap.", "The host was relaxed with its symmetry kept. On a coarser k-mesh that both codes took, VASP's gap with the supercell's PAW files differs from our DFT code's in HSE06 by −0.013 eV (−1.2%), and in DD-RSH-CAM by +0.009 eV (+0.9%).", "DD-RSH-CAM's share of exact exchange comes from the electronic permittivity in r²SCAN, and wasn't made self-consistent. Fitted to the screening in the random-phase approximation on r²SCAN's bands, its inverse range is 1.22 Å⁻¹.", "The search can still miss a lower structure. In 91 settled defects of a random sample, twelve further random starting structures at each charge that they held lowered the least energy at some Fermi level by over 0.1 eV in 11, in r²SCAN's first supercell. The median of those falls was 0.4 eV (17% of the gap), and the largest 1.9 eV. Counting unstable charges too, 27 of 424 states fell by over 0.1 eV. This record's values include no such further random structures.", "To scale any error here, 0.1 eV is 9.4% of this crystal's gap in HSE06. The tests and other runs of ours that the methods' notes cite mostly used earlier builds of the programs."], "on r²SCAN+rVV10": ["Aligned by the mean electrostatic potential, HSE06's valence-band top lies 0.15 eV below r²SCAN+rVV10's, and its conduction-band bottom 0.17 eV above r²SCAN+rVV10's, whose gap is 0.74 eV with the supercell's settings. Unless it is said below, a deep level stays put while those edges move, so its depth changes by that edge's shift.", "With r²SCAN+rVV10, VASP also relaxed the states that are stable or nearly so in a larger supercell, of 100 atoms whose images lie 13.7 Å apart, and corrected them likewise. That changed their energies by +0.25 eV at 0 and +0.24 eV at −2. In that cell they and the perfect crystal were last relaxed with four k-points in place of one, which by itself changed their energies by up to 0.01 eV. The results include those changes, while the structures are the first cell's. Any other charge takes the change of the nearest one that was repeated. Counting from the valence-band top, the first cell alone gave (0/−2) at 0.02 eV. A still larger cell might move the formation energy by up to as much again, either way.", "The level (0/−2) takes more than one electron at once, but there the charge −1 lies 0.00 eV higher by a hydrogen-like estimate, so near that a negative U isn't shown.", "At a charge of −2, it has 6 Se at 2.60 to 2.79 Å, where As had 6 Se at 2.53 to 2.85 Å. At a charge of 0, it has 6 Se at 2.56 to 2.88 Å, where As had 6 Se at 2.53 to 2.85 Å, and lies 0.4 Å off the site, and one Se atom has moved 1.0 Å off its site, and two Se have formed a bond of 2.43 Å.", "With the Fermi level less than 0.44 eV below the conduction-band bottom its energy is below zero, so it would form until it had pushed the Fermi level back.", "The chemical potentials rest on energies at 0 K in r²SCAN+rVV10, by our DFT code, of the elements, the host and any competing phases, each relaxed within its symmetry and searched for lower magnetic states in small cells. Those phases were picked from lists of known and predicted crystals by earlier calculations and learned potentials' estimates, so one may have been missed. Unmeasured cells that seem to be only the host with a little of the guest weren't counted."], "on HSE06": ["Our DFT code then relaxed the perfect cell and three of the defect's structures in HSE06, on the same lattice but without dispersion forces. The perfect cell's atoms moved by up to 0.03 Å, which gained 0.09 eV, and the defect's structures were given the same moves beforehand. The valence-band top and the gap of 1.02 eV are HSE06's by our DFT code for the crystal's own cell, whose atoms were relaxed likewise, but on a k-mesh and with its symmetry kept. That narrowed the gap by 0.04 eV.", "At each structure's end our DFT code searched for a lower electronic state, with the net spin free. The atoms were held in that search, so it can miss a state that is lower only once they have moved. For the states that count it found none more than 0.03 eV lower.", "At a charge of 0 the defect was also relaxed from the structure and spin that it has in DD-RSH-CAM, which gave no clearly lower state that it holds tightly.", "With r²SCAN+rVV10, VASP also relaxed the states that are stable or nearly so in a larger supercell, of 100 atoms whose images lie 13.7 Å apart, and corrected them likewise. That changed their energies by +0.25 eV at 0 and +0.24 eV at −2. In that cell they and the perfect crystal were last relaxed with four k-points in place of one, which by itself changed their energies by up to 0.01 eV. HSE06 wasn't run in that cell, and its energies at those charges are given the same changes. Any other charge takes the change of the nearest one that was repeated.", "As the Fermi level rises through the gap, the defect's charge goes from 0 to −2. (0/−2) lies 0.22 eV above the valence-band top and 0.80 eV below the conduction-band bottom. It takes more than one electron at once (negative U), and there the charge −1 lies 0.20 eV higher by a hydrogen-like estimate. No positive state was found to be stable in the gap.", "Counting from the valence-band top, the study from r²SCAN+rVV10's energies, in HSE06's gap of 1.06 eV on r²SCAN's structure, has (0/−2) at 0.02 eV.", "At a charge of −2, it has 6 Se at 2.61 to 2.79 Å, where As had 6 Se at 2.51 to 2.85 Å. At a charge of 0, it has 6 Se at 2.60 to 2.89 Å, where As had 6 Se at 2.51 to 2.85 Å, and lies 0.4 Å off the site, and one Se atom has moved 1.0 Å off its site, and two Se have formed a bond of 2.39 Å.", "The defect's own relaxation in HSE06 gained 0.10 eV at 0 and 0.03 eV at −2."], "on DD-RSH-CAM": ["Our DFT code then relaxed the perfect cell and three of the defect's structures in DD-RSH-CAM, on the same lattice but without dispersion forces. The perfect cell's atoms moved by up to 0.02 Å, which gained 0.05 eV, and the defect's structures were given the same moves beforehand. The valence-band top and the gap of 0.94 eV are DD-RSH-CAM's by our DFT code for the crystal's own cell, whose atoms were relaxed likewise, but on a k-mesh and with its symmetry kept. That narrowed the gap by 0.02 eV. DD-RSH-CAM's share of exact exchange falls from 100% at short range to 6% at long range, which is the inverse of the crystal's electronic permittivity, and is half way between at 0.4 Å.", "At each structure's end our DFT code searched for a lower electronic state, with the net spin free. The atoms were held in that search, so it can miss a state that is lower only once they have moved. For the states that count it found none more than 0.03 eV lower.", "At a charge of 0 the defect was also relaxed from the structure and spin that it has in HSE06, which gave no clearly lower state that it holds tightly.", "With r²SCAN+rVV10, VASP also relaxed the states that are stable or nearly so in a larger supercell, of 100 atoms whose images lie 13.7 Å apart, and corrected them likewise. That changed their energies by +0.25 eV at 0 and +0.24 eV at −2. In that cell they and the perfect crystal were last relaxed with four k-points in place of one, which by itself changed their energies by up to 0.01 eV. DD-RSH-CAM wasn't run in that cell, and its energies at those charges are given the same changes. Any other charge takes the change of the nearest one that was repeated.", "As the Fermi level rises through the gap, the defect's charge goes from 0 to −2. (0/−2) lies 0.11 eV above the valence-band top and 0.83 eV below the conduction-band bottom. It takes more than one electron at once, but there the charge −1 lies 0.10 eV higher by a hydrogen-like estimate, so near that a negative U isn't shown. No positive state was found to be stable in the gap.", "Counting from the valence-band top, the study from r²SCAN+rVV10's energies, in HSE06's gap of 1.1 eV, has (0/−2) at 0.02 eV. That puts (0/−2) 1.05 eV below HSE06's conduction-band bottom.", "At a charge of −2, it has 6 Se at 2.61 to 2.80 Å, where As had 6 Se at 2.52 to 2.84 Å. At a charge of 0, it has 6 Se at 2.57 to 2.89 Å, where As had 6 Se at 2.52 to 2.84 Å, and lies 0.4 Å off the site, and one Se atom has moved 1.0 Å off its site, and two Se have formed a bond of 2.39 Å.", "The defect's own relaxation in DD-RSH-CAM gained 0.03 eV at 0 and 0.02 eV at −2."]}, "run_times": ["HSE06 single point, with a search for lower states, in our DFT code (50 atoms): 281 s on 8 vCPUs (Intel Xeon).", "HSE06 relaxation, with a search for lower states, in our DFT code, 5 runs (50 atoms): 245 to 1,279 s each on 8 vCPUs (Intel Xeon).", "HSE06 band edges of the host in our DFT code (10 atoms): 22 s on 16 vCPUs (AMD EPYC).", "HSE06 relaxation of the host's own cell in our DFT code (10 atoms): 69 s on 8 vCPUs (AMD EPYC).", "HSE06 band edges of the host in our DFT code (10 atoms): 39 s on 8 vCPUs (AMD EPYC).", "DD-RSH-CAM single point, with a search for lower states, in our DFT code (50 atoms): 1,062 s on 8 vCPUs (Intel Xeon).", "DD-RSH-CAM relaxation, with a search for lower states, in our DFT code, 4 runs (50 atoms): 293 to 948 s each on 8 vCPUs (AMD EPYC, Intel Xeon).", "DD-RSH-CAM band edges of the host in our DFT code (10 atoms): 30 s on 16 vCPUs (AMD EPYC).", "DD-RSH-CAM relaxation of the host's own cell in our DFT code (10 atoms): 66 s on 8 vCPUs (AMD EPYC).", "DD-RSH-CAM band edges of the host in our DFT code (10 atoms): 181 s on 8 vCPUs (Intel Xeon).", "HSE06 single point of a reference in our DFT code, 2 runs (1 to 2 atoms): 7 to 28 s each on 8 vCPUs (AMD EPYC).", "r²SCAN+rVV10 single point, with a search for lower states, in our DFT code, 3 runs (50 atoms): 38 to 145 s each on 8 vCPUs (AMD EPYC, Intel Xeon).", "r²SCAN+rVV10 single point of a reference in our DFT code, 2 runs (1 to 2 atoms): 7 s each on 8 vCPUs (Intel Xeon)."]}